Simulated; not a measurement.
{"formula": "KBaAsO4", "space_group": "Pnma", "property": "elastic stiffness", "method": {"name": "r²SCAN, from the stresses under strains of about 1% with the atoms relaxed, at 0 K", "program": "dft", "known_error": "In our tests of r²SCAN on semiconductors and insulators without moments, the bulk modulus was typically 6% from the measured one (167 crystals), and the shear modulus 4%, mostly too high (57)."}, "notes": ["The constants are the independent ones, in Voigt's notation, with x along a and y in the plane of a and b.", "The first three moduli are a polycrystal's, as Hill's means of Reuss's and Voigt's bounds, and they give the sound speeds and the Debye temperature. The hydrostatic bulk modulus is a single crystal's, in the limit of zero pressure. The minimum conductivity is Cahill's estimate of what vibrations alone would carry in the same solid fully disordered, at high temperature, and isn't the crystal's.", "An elastically stable crystal can still have unstable vibrations.", "The remaining notes are on the crystal's structure and ground state.", "The gap in r²SCAN is typically 20 to 30% too narrow, by our tests."], "structure": {"cell": {"a": 7.787, "b": 5.875, "c": 10.334}, "sites": [["K", "4c", 0.1635, 0.25, 0.0796], ["Ba", "4c", 0.4947, 0.25, 0.8021], ["As", "4c", 0.229, 0.25, 0.4184], ["O", "4c", 0.0116, 0.25, 0.4224], ["O", "4c", 0.3087, 0.25, 0.5716], ["O", "8d", 0.2022, 0.5131, 0.8413]], "relaxed_in": "r²SCAN", "starting_structure": "a calculated one from the Materials Project"}, "values": {"bulk_modulus_GPa": 53.1, "shear_modulus_GPa": 20.7, "young_modulus_GPa": 55.0, "poisson_ratio": 0.33, "elastically_stable": true, "elastic_constants_GPa": {"C11": 85.1, "C12": 33.2, "C13": 38.5, "C22": 85.6, "C23": 34.8, "C33": 95.3, "C44": 7.3, "C55": 30.7, "C66": 27.4}, "density_g_per_cm3": 4.43, "hydrostatic_bulk_modulus_GPa": 53.0, "bulk_modulus_bounds_GPa": [53.0, 53.2], "shear_modulus_bounds_GPa": [17.7, 23.7], "universal_anisotropy_index": 1.7, "bulk_over_shear_modulus": 2.56, "young_moduli_along_x_y_z_GPa": [64.5, 67.6, 72.5], "linear_compressibilities_along_x_y_z_per_TPa": [6.65, 6.96, 5.26], "longitudinal_sound_speed_km_per_s": 4.27, "transverse_sound_speed_km_per_s": 2.16, "mean_sound_speed_km_per_s": 2.42, "debye_temperature_K": 281, "minimum_lattice_thermal_conductivity_W_per_m_K": 0.73}, "ground_state": {"method": "r²SCAN", "program": "dft", "energy_above_hull_meV_per_atom": 0, "magnetic_order": "none"}, "run_times": {"this_property": ["r²SCAN relaxation in a fixed cell for the elastic constants, 7 runs (28 atoms, 54 k-points): from 56 s to 4.4 min (both of those: 5 steps) on 4 vCPUs, summing to 11 min."]}}